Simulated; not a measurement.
{"formula": "As2TeSe2", "space_group": "R3m", "property": "Seebeck coefficient against doping and temperature", "of": {"carriers": "holes"}, "method": {"name": "Boltzmann equation at a constant relaxation time, on r²SCAN's bands with spin–orbit coupling and without rVV10", "program": "The DFT code and BoltzTraP2 26.3.1", "known_error": "In our tests on 18 doped crystals with gaps under 1 eV in r²SCAN, it missed 76 measured coefficients by 24 μV/K in the median, and nine in ten by under 100. Our checks add no k-points between the lines that a note describes, so a value can occasionally be off by several times what they show, above all where many bands cross near an edge, as in a supercell."}, "notes": ["The undoped values hang on the gap, and the coefficient above all on the assumption that electrons and holes have the same relaxation time. At 300 K they hold only for a perfect crystal, since a real one's defects can outnumber so few carriers.", "Each mass is that of one parabolic band with as many holes and the same conductivity or Seebeck coefficient. Those are of the holes alone, and count the undoped crystal's own among them.", "The values without an axis are for grains of all orientations side by side.", "While one sign of carrier conducts, the coefficient depends on how the relaxation time changes with energy, and not on its length. The second set of values has scattering in proportion to the density of states, which in doped crystals missed measurements by more, nearly always falling short, and sometimes had the wrong sign.", "The highest power factor is sought among the dopings of 10¹⁷ to 10²¹ per cm³ that give the coefficient the carriers' own sign, and leave the Fermi level within 0.5 eV of the gap.", "Doping only moves the Fermi level in the static crystal's bands, which is crude at 10²¹ per cm³. Phonon drag and polarons are left out, and whether the crystal can be so doped or so heated isn't calculated.", "The remaining notes are on the crystal's structure and ground state.", "Without spin–orbit coupling, a narrow gap in r²SCAN+rVV10 of a compound of Sb, Te, Hg or Tl can be too wide as well as too narrow.", "With spin–orbit coupling a gap in r²SCAN+rVV10 is usually too narrow, so it needn't be nearer the real one than the gap without."], "caution": "Some of these results are doubtful; see the notes after them.", "values": {"net_doping_per_cm3": [1e+18, 1e+19, 1e+20, 1e+21], "seebeck_coefficient_microvolt_per_K": {"300 K": [554, 358, 180, 59], "600 K": [413, 459, 271, 109], "900 K": [-38, 259, 322, 149]}, "seebeck_coefficient_with_scattering_by_density_of_states_microvolt_per_K": {"300 K": [470, 276, 110, 19], "600 K": [-146, 359, 197, 60], "900 K": [-248, -107, 233, 96]}, "seebeck_coefficient_by_axis_microvolt_per_K": {"a": {"300 K": [561, 365, 187, 65], "600 K": [362, 468, 280, 117], "900 K": [-87, 224, 330, 157]}, "c": {"300 K": [543, 347, 167, 44], "600 K": [546, 440, 249, 85], "900 K": [185, 370, 298, 123]}}, "conductivity_over_relaxation_time_1e18_per_ohm_m_s": {"300 K": [0.08, 0.79, 7.5, 55], "600 K": [0.091, 0.65, 6.3, 51], "900 K": [0.75, 0.88, 5.5, 47]}, "conductivity_over_relaxation_time_by_axis_1e18_per_ohm_m_s": {"a": {"300 K": [0.076, 0.76, 7.3, 60], "600 K": [0.098, 0.67, 6.5, 56], "900 K": [0.92, 1.0, 5.9, 53]}, "c": {"300 K": [0.087, 0.86, 7.8, 45], "600 K": [0.076, 0.62, 5.8, 40], "900 K": [0.41, 0.64, 4.6, 34]}}, "undoped_seebeck_coefficient_microvolt_per_K": {"300 K": -113, "600 K": -91, "900 K": -78}, "undoped_seebeck_coefficient_with_scattering_by_density_of_states_microvolt_per_K": {"300 K": -775, "600 K": -383, "900 K": -254}, "undoped_seebeck_coefficient_by_axis_microvolt_per_K": {"a": {"300 K": -282, "600 K": -173, "900 K": -125}, "c": {"300 K": 527, "600 K": 278, "900 K": 146}}, "undoped_conductivity_over_relaxation_time_1e18_per_ohm_m_s": {"300 K": 0.00015, "600 K": 0.071, "900 K": 0.77}, "undoped_conductivity_over_relaxation_time_by_axis_1e18_per_ohm_m_s": {"a": {"300 K": 0.00018, "600 K": 0.087, "900 K": 0.95}, "c": {"300 K": 9.3e-05, "600 K": 0.039, "900 K": 0.4}}, "undoped_carriers_of_each_sign_per_cm3": {"300 K": 750000000000000.0, "600 K": 4.2e+17, "900 K": 5.3e+18}, "fermi_level_below_the_valence_band_top_eV": {"300 K": [-0.09, -0.03, 0.04, 0.18], "600 K": [-0.25, -0.14, -0.02, 0.16], "900 K": [-0.32, -0.26, -0.09, 0.13]}, "conductivity_mass_in_electron_masses": {"300 K": [0.35, 0.36, 0.38, 0.51], "600 K": [0.43, 0.43, 0.45, 0.55], "900 K": [0.51, 0.51, 0.52, 0.6]}, "seebeck_mass_in_electron_masses": {"300 K": [1.6, 1.6, 1.7, 2.0], "600 K": [1.8, 1.8, 1.9, 2.0], "900 K": [1.9, 1.9, 1.9, 2.0]}, "highest_power_factor_over_relaxation_time_1e10_W_per_m_K2_s": {"300 K": 26, "600 K": 65, "900 K": 100}, "doping_at_that_power_factor_per_cm3": {"300 K": 2e+20, "600 K": 5e+20, "900 K": 9e+20}, "seebeck_coefficient_at_that_power_factor_microvolt_per_K": {"300 K": 131, "600 K": 149, "900 K": 157}, "gap_of_these_bands_eV": 0.5}, "structure": {"cell": {"a": 3.866, "c": 28.67}, "sites": [["As", "3a", 0, 0, 0], ["As", "3a", 0, 0, 0.214], ["Te", "3a", 0, 0, 0.3909], ["Se", "3a", 0, 0, 0.6059], ["Se", "3a", 0, 0, 0.8313]], "relaxed_in": "r²SCAN+rVV10", "starting_structure": "a calculated one from the Alexandria database"}, "ground_state": {"method": "r²SCAN+rVV10", "program": "dft", "energy_above_hull_meV_per_atom": 21, "magnetic_order": "none"}, "notes_on_the_results": {"notes": ["The undoped crystal's own electrons and holes change the coefficient by 10 μV/K or more up to 10¹⁸ per cm³ at 600 K and up to 10¹⁹ at 900 K, and the second set's often at heavier doping and lower temperature too. Those values, of which some even have their sign reversed, hang on the gap, and on giving electrons and holes the same relaxation time. r²SCAN usually makes a gap too narrow. HSE06 gives these bands a gap of 0.69 eV.", "The bands have a gap of 0.50 eV, against a gap of 0.66 eV without spin–orbit coupling.", "Within 0.3 eV of their top, the valence bands have maxima at a point near k = (0, 0.18, 1.46) (6 valleys, in one spin–orbit branch), at a point near k = (0, 0.17, 1.44) (6 valleys, in one spin–orbit branch, 0.02 eV lower) and at Γ (one valley, in one spin–orbit branch, 0.06 eV lower). Here k is in the reciprocal axes of the conventional cell. Valleys with a barrier of under 15 meV between them count as one. Where the coupling parts the spins, a valley that is named for a point may lie beside it. Where two bands cross, the interpolation can make the crossing look like a valley.", "The sums count the calculated bands' states within 1.2 eV of the band edges, with BoltzTraP2's limit on the Fermi function's argument (fd._FD_XMAX) set to 60. For the second set, our script finds the mean squared velocity at each energy in bins of 0.005 meV, on up to eight randomly shifted k-meshes.", "BoltzTraP2 interpolated the bands from 1,388 k-points that symmetry leaves distinct, and misses further points near the edges by about 2 meV. The crystal's lattice planes lie up to 9.6 Å apart, so each k-point near a band edge was put on a line of 12 across the zone, at right angles to those planes. As a check, the sums were repeated with lines of half as many, and with a Fourier series that is smoother from one line to the next, each time with other random shifts. That changes the given tables of Seebeck coefficients and conductivities by 5% or less, with a coefficient's size taken as at least 86 μV/K and at most 500."]}, "run_times": {"this_property": ["r²SCAN single point, 2 runs (5 atoms): 7 s (100 k-points) and 11 s (432 k-points) on 4 vCPUs (AMD EPYC).", "r²SCAN single point with band energies, 3 runs (5 atoms, 242 k-points): from 8 s (bands at 12 k-points) to 17 s (bands at 105 k-points) on 4 vCPUs (AMD EPYC), summing to 35 s.", "r²SCAN+SOC single point with band energies, 4 runs (5 atoms, 169 k-points): from 11 s (bands at 49 k-points) to 29 s (bands at 264 k-points) on 16 vCPUs (AMD EPYC), summing to 72 s.", "r²SCAN+SOC single point with band energies, 4 runs (5 atoms, 169 k-points): from 1.8 min to 2.9 min (both of those: bands at 223 k-points) on 4 vCPUs (Intel Xeon), summing to 9.1 min.", "BoltzTraP2, band interpolation and Boltzmann transport, 3 runs (5 atoms, 12 bands): from 42 s to 1.9 min (both of those: 1,388 irreducible k-points) on 4 vCPUs (AMD EPYC), summing to 3.9 min.", "BoltzTraP2, band interpolation and search for valleys (5 atoms, 12 bands, 503 irreducible k-points): 34 s on 4 vCPUs (AMD EPYC).", "Together these used 77 vCPU-minutes."]}}